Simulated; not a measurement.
{"formula": "Zn2SeS", "space_group": "R3m", "property": "vacancy", "of": {"defect": "Zn vacancy", "site": ["Zn", "3a", 0, 0, 0], "charge": 0}, "method": {"name": "r²SCAN supercell, relaxed in a fixed cell", "program": "dft", "known_error": "In 25 pure metals the vacancy's energy was 0.3 eV from the measured one on average and up to 1.1 eV off, and five vacancies other than O's in compounds with a gap were 0.2 to 1.1 eV too low; no alloy or metallic compound was checked, and of magnetic compounds only two oxides, whose O vacancies were 0.3 and 0.9 eV too high."}, "notes": ["It is in a supercell of 64 atoms that repeats every 11.1 Å.", "In the compound the chemical potential of Zn is at most its element's, and wherever it is lower, the vacancy costs less by as much.", "This functional tends to spread holes that may really be localised, with a distortion and a deep level, and no starting structure was made to localise a single one.", "Only the neutral defect was calculated, though in a crystal with a gap a charged one may cost less.", "An element's sites are numbered in the order in which the structure lists them.", "The remaining notes are on the crystal's structure and ground state.", "The gap in r²SCAN is typically 20 to 30% too narrow, by our tests."], "caution": "Some of these results are doubtful; see the notes after them.", "values": {"formation_energy_with_its_atom_put_in_its_element_eV": 3.79, "the_same_with_no_atom_moved_eV": 4.02, "element_as": "hcp Zn (space group P6_3/mmc)", "change_of_net_moment_muB": null}, "structure": {"cell": {"a": 3.908, "c": 19.163}, "sites": [["Zn", "3a", 0, 0, 0], ["Zn", "3a", 0, 0, 0.4926], ["Se", "3a", 0, 0, 0.6207], ["S", "3a", 0, 0, 0.1216]], "relaxed_in": "r²SCAN", "starting_structure": "a calculated one from the Materials Project"}, "ground_state": {"method": "r²SCAN", "program": "dft", "energy_above_hull_meV_per_atom": 13, "magnetic_order": "none"}, "notes_on_the_results": {"notes": ["Of the sites that DFT relaxed, the cheapest is Zn1. The energy with no atom moved is rough, since it adds the gain by relaxing as found on the relaxation's coarser k-points.", "Relaxing moves the nearest atoms: 1 S by 0.05 Å inwards; 3 Se by 0.17 Å inwards.", "It has a moment of 1.34 μB. This cell's electrons don't divide between the spins in whole numbers, as a lone defect's would, so its moment is unsure. The crystal's gap in r²SCAN is 2.03 eV, and the vacancy leaves 2.0 holes in the valence band or near it. Electrons or holes crowd the band of so small a cell, and an estimate of that, 0.04 eV, has been taken off the energy.", "The final run's finer k-points raised the vacancy's energy by 0.10 eV, which is included. A learned potential (PET-OMat) gave DFT its first guesses, and found no other low minimum by pushing the atoms around this vacancy. Four further starting structures for DFT had a new bond between two of the vacancy's anions. Those gave no clearly lower form. Also relaxed: Zn2 from its first guess, 0.21 eV higher (its largest move is Se's 0.17 Å); Zn1 from a starting structure with bonded anions, 0.34 eV higher (its largest move is Se's 0.73 Å and its shortest new contact is Se–Se at 2.45 Å); Zn1 from a starting structure with bonded anions, 0.46 eV higher (its largest move is Se's 0.89 Å and its shortest new contact is S–Se at 2.28 Å); Zn2 from a starting structure with bonded anions, 0.85 eV higher; Zn2 from a starting structure with bonded anions, 0.89 eV higher. A hybrid might put the form with bonded anions lowest, since a functional without exact exchange favours holes that are spread out. HSE with 34.5% exact exchange and spin–orbit coupling puts the Te–Te pair of CdTe's Cd vacancy 0.52 eV under the tetrahedral form (Kavanagh et al., arXiv:2103.00984)."]}, "run_times": {"this_property": ["The learned potential PET-OMat, relaxations of a supercell with a vacancy (63 atoms, 2 defect positions): 33 s on 16 vCPUs (AMD EPYC).", "r²SCAN relaxation in a fixed cell, 8 runs (4 k-points): from 16 s (63 atoms, 5 steps) to 34 s (63 atoms, 7 steps) on 16 vCPUs (AMD EPYC), summing to 3.0 min.", "r²SCAN single point, 14 runs (63 atoms, spin-polarised): from 16 s (4 k-points) to 76 s (3×3×3 k-mesh) on 16 vCPUs (AMD EPYC), summing to 6.2 min.", "r²SCAN single point, 3 runs: from 4 s (4 atoms, 64 k-points) to 24 s (63 atoms, 4 k-points) on 4 vCPUs (AMD EPYC), summing to 34 s.", "Together these used 2.6 vCPU-hours.", "Its runs, timed or not, include those on the perfect crystal, but not any shared ones behind its element's energy."]}}